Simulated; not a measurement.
{"formula": "Li2TlPuO6", "space_group": "R3", "property": "altermagnetism and spin splitting", "method": {"name": "r²SCAN", "program": "dft", "known_error": "Its classing of a given order agreed with a second analysis for all 137 antiferromagnets in our tests, so it is as sure as the calculated order and structure."}, "notes": ["The values leave out spin–orbit coupling.", "The remaining notes are on the crystal's structure and ground state.", "A partly filled 5f shell has several states in r²SCAN, and a calculation can end in one that is up to 0.1 eV per atom above the lowest, with another gap and another ranking of the magnetic orders.", "The moments on plutonium are the spins alone, without the orbital moment, which opposes the spin and is usually as large or larger. The real moments on plutonium, and their order, may be quite different, or they may vanish.", "r²SCAN puts the filled 5f levels of plutonium too high and the empty ones too low, so the real gap may be much wider than r²SCAN's, as it was by 1.5 to 2 eV in our tests of three dioxides.", "r²SCAN can choose the wrong magnetic order, or give one to a crystal that really has none."], "values": {"is_altermagnet": false, "largest_spin_moment_within_a_sphere_μB": 1.19}, "structure": {"cell": {"a": 5.333, "c": 14.588}, "sites": [["Li", "3a", 0, 0, 0], ["Li", "3a", 0, 0, 0.4811], ["Tl", "3a", 0, 0, 0.2088], ["Pu", "3a", 0, 0, 0.702], ["O", "9b", 0.0072, 0.7052, 0.6191], ["O", "9b", 0.0073, 0.3577, 0.4418]], "relaxed_in": "r²SCAN", "starting_structure": "a calculated one from the Alexandria database"}, "ground_state": {"method": "r²SCAN", "program": "dft", "energy_above_hull_meV_per_atom": 65, "magnetic_order": "antiferromagnetic"}, "notes_on_the_results": {"notes": ["In the calculated order, spins are parallel out to 5.33 Å, and opposed in all of the Pu–Pu pairs at 5.76 Å and in all at 7.85 Å. The real crystal's pattern can be another.", "It isn't an altermagnet, since a translation takes one spin's atoms to the other's, which makes the two spins' bands the same at every k-point. None of the orders that were searched is one."]}}